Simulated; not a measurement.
{"material": "amorphous Si₈₈La₁₂ oxide", "family": "silicate glasses and oxynitrides", "design": {"base": "Si", "second": "La", "second_percent": 12, "third": null, "third_percent": 0, "fourth": null, "fourth_percent": 0, "nitrogen": 0}, "nominal_atomic_percent": {"La": 4.08, "O": 65.99, "Si": 29.93}, "method": "One cell of this glass, which learned potentials quenched from the melt and DFT then relaxed. One cell's values scatter about the glass's. Springs kept the hot anions from pairing. So fast a quench leaves more disorder than a real glass has, and the composition may really crystallise or unmix. VASP then calculated the cells in r²SCAN+rVV10 at one k-point, without spin. A cell counts as relaxed if no force is over 0.15 eV/Å. A learned potential proposes how the ions follow a strain or a field, and directions in which it slides are pinned. That can leave one cell's modulus a fifth too high. The moduli are Voigt's averages, an upper bound. Neighbours are counted within 1.32 times the cation's usual distance to its three nearest anions, and their means are over the cations. The mean bond length averages each kind of bond's median. The formation energy is from the elements' crystals and molecules, whose runs had their own cutoff and k-meshes, with no correction. The electrons' responses are plain r²SCAN's. The spectrum is of independent electrons on a finer mesh, with the empty bands raised by HSE06's shift. Tauc's line is fitted where α is 30,000 to 200,000 per cm, and no gap is given where it ends well below the cells' lowest transitions. The index is at 633 nm, from ε∞ in a finite field, with that spectrum's dispersion.", "check_against_measurements": {"summary": "Against measurements on dense films and bulk glasses of oxides and oxynitrides, this method's mean error, and its root-mean-square error in a change, were: density 1% low and 5% (45 cases); Young's modulus 18% low and 21% (29 cases); index 1% high and 3% (34 cases); dielectric constant κ 3% low and 37% (76 cases); Tauc gap 13% low and 23% (31 cases, and 1 with no value). Over amorphous materials of all sorts, they were 1% high and 2% for 50 bond lengths, and 1% high and 13% for 53 coordination numbers. No formation energy or thermal conductivity was compared.", "properties": {"density": {"bar": "met", "least_change_taken_as_resolved": "12%"}, "Young's modulus": {"bar": "missed, with an error in a change of 21% (23% among films), against a bar of 11% and 64% for predicting no change", "least_change_taken_as_resolved": "26%"}, "refractive index": {"bar": "missed, with an error in a change of 4.1% among films, against a bar of 3.5% and 19% for predicting no change", "least_change_taken_as_resolved": "7%"}, "dielectric constant κ": {"bar": "missed, with an error in a change of 37% (45% among films), against a bar of 15% and 90% for predicting no change", "least_change_taken_as_resolved": "45%"}, "Tauc gap": {"bar": "missed, with an error in a change of 23%, against a bar of 9% and 39% for predicting no change", "least_change_taken_as_resolved": "26%"}, "mean bond length": {"bar": "missed, with an error in a change of 2.7% among films, against a bar of 2% and 22% for predicting no change", "least_change_taken_as_resolved": "4%"}, "mean coordination number": {"bar": "missed, with an error in a change of 13% (15% among films), against a bar of 10% and 69% for predicting no change", "least_change_taken_as_resolved": "17%"}}}, "atoms_in_the_cell": {"La": 4, "O": 66, "Si": 30}, "density_g_per_cm3": 2.766, "youngs_modulus_gpa": 60.69, "mean_coordination": 4.118, "mean_bond_length_angstrom": 1.726, "formation_energy_ev_per_atom": -3.063, "bulk_modulus_gpa": 34.912, "shear_modulus_gpa": 25.073, "failures": [], "structure_from_the_learned_potential": {"cubic_cell_side_angstrom": 11.362, "positions_angstrom": {"La": [[0.71, 4.592, 9.755], [7.514, 2.277, 6.485], [11.042, 0.077, 8.998], [4.838, 2.262, 3.353]], "O": [[11.202, 6.78, 3.172], [3.313, 3.772, 6.555], [8.902, 0.387, 7.308], [9.03, 7.498, 9.673], [5.625, 3.497, 5.243], [3.687, 0.874, 10.838], [5.134, 6.037, 8.969], [0.142, 10.022, 2.471], [9.301, 11.119, 3.672], [7.014, 10.858, 11.15], [0.449, 9.73, 7.648], [2.503, 9.09, 3.294], [9.554, 5.29, 10.794], [0.913, 3.897, 2.718], [8.519, 6.401, 6.167], [2.527, 9.291, 5.94], [3.423, 10.812, 8.502], [0.301, 7.457, 10.104], [4.016, 8.155, 7.93], [10.278, 9.75, 10.212], [0.947, 1.569, 3.833], [4.754, 5.947, 6.403], [7.414, 10.12, 8.696], [9.371, 8.508, 3.085], [4.772, 9.433, 4.718], [2.482, 5.785, 1.92], [4.624, 5.364, 0.559], [5.149, 9.496, 9.896], [2.259, 1.825, 1.544], [6.534, 7.624, 7.372], [2.476, 10.707, 1.272], [5.792, 3.735, 10.271], [10.829, 2.844, 10.4], [7.605, 5.216, 8.992], [10.91, 5.587, 5.632], [7.356, 1.618, 4.335], [0.348, 8.051, 5.456], [1.92, 1.482, 6.306], [5.798, 3.869, 7.673], [9.197, 1.056, 11.094], [9.081, 5.879, 2.067], [1.495, 8.331, 0.96], [7.157, 5.128, 0.578], [6.78, 10.621, 6.146], [7.678, 0.93, 1.864], [1.111, 0.56, 10.672], [1.799, 5.854, 4.45], [3.473, 2.03, 8.403], [0.579, 10.775, 5.259], [8.727, 8.996, 6.799], [9.045, 3.823, 6.411], [3.038, 0.059, 4.421], [9.092, 3.384, 1.058], [2.545, 6.473, 10.742], [6.715, 10.585, 3.518], [10.162, 7.774, 0.751], [5.645, 0.638, 9.149], [2.343, 4.025, 11.205], [11.007, 1.822, 1.578], [7.082, 8.291, 4.916], [9.148, 10.271, 1.241], [2.527, 8.96, 9.984], [5.657, 3.092, 1.526], [10.035, 5.533, 8.182], [3.381, 3.873, 3.579], [1.154, 3.274, 8.026]], "Si": [[6.314, 10.615, 9.734], [6.065, 4.717, 9.042], [8.986, 5.915, 9.391], [4.009, 0.793, 9.252], [5.078, 6.977, 7.633], [2.173, 4.852, 3.211], [0.904, 9.42, 6.171], [1.727, 7.853, 10.81], [0.389, 6.618, 4.697], [3.021, 5.32, 0.467], [7.831, 0.424, 3.395], [7.751, 7.785, 6.307], [5.787, 4.259, 0.471], [2.423, 2.654, 7.319], [3.768, 9.317, 9.039], [8.036, 10.407, 7.237], [9.893, 9.989, 2.646], [6.339, 9.723, 4.826], [9.952, 7.228, 2.258], [3.221, 9.774, 4.574], [10.236, 8.214, 10.541], [8.719, 4.919, 0.823], [4.817, 4.307, 6.362], [0.948, 2.315, 2.398], [9.639, 5.288, 6.561], [1.576, 0.652, 4.97], [2.307, 0.679, 0.341], [1.633, 9.553, 2.001], [10.087, 2.314, 0.332], [8.253, 0.075, 0.612]]}}, "structure_relaxed_by_dft": {"cubic_cell_side_angstrom": 11.378, "positions_angstrom": {"La": [[0.695, 4.599, 9.785], [7.596, 2.294, 6.48], [11.03, 0.079, 9.011], [4.878, 2.294, 3.363]], "O": [[11.221, 6.806, 3.174], [3.399, 3.731, 6.521], [8.9, 0.366, 7.3], [9.014, 7.541, 9.719], [5.709, 3.533, 5.22], [3.679, 0.861, 10.836], [5.134, 6.017, 8.975], [0.145, 10.034, 2.483], [9.334, 11.15, 3.685], [7.02, 10.83, 11.175], [0.43, 9.752, 7.659], [2.511, 9.127, 3.3], [9.56, 5.321, 10.824], [0.887, 3.904, 2.707], [8.509, 6.375, 6.203], [2.524, 9.33, 5.96], [3.441, 10.804, 8.497], [0.28, 7.495, 10.131], [4.011, 8.139, 7.932], [10.271, 9.791, 10.252], [0.935, 1.569, 3.819], [4.793, 5.95, 6.402], [7.437, 10.122, 8.713], [9.381, 8.53, 3.105], [4.774, 9.467, 4.719], [2.51, 5.769, 1.93], [4.626, 5.36, 0.512], [5.159, 9.477, 9.896], [2.233, 1.834, 1.52], [6.545, 7.639, 7.409], [2.454, 10.731, 1.254], [5.844, 3.726, 10.271], [10.793, 2.851, 10.394], [7.625, 5.258, 9.007], [10.927, 5.639, 5.657], [7.344, 1.57, 4.357], [0.358, 8.089, 5.44], [1.883, 1.521, 6.316], [5.86, 3.873, 7.665], [9.16, 1.066, 11.111], [9.098, 5.894, 2.078], [1.497, 8.347, 0.967], [7.16, 5.151, 0.589], [6.778, 10.59, 6.158], [7.672, 0.913, 1.88], [1.103, 0.578, 10.658], [1.792, 5.857, 4.45], [3.478, 2.007, 8.393], [0.575, 10.809, 5.271], [8.739, 8.987, 6.802], [9.151, 3.817, 6.499], [3.035, 0.081, 4.45], [9.09, 3.398, 1.061], [2.513, 6.471, 10.771], [6.773, 10.534, 3.522], [10.165, 7.806, 0.766], [5.655, 0.613, 9.17], [2.333, 4.019, 11.226], [11.0, 1.822, 1.559], [7.073, 8.25, 4.933], [9.168, 10.295, 1.257], [2.532, 8.947, 9.988], [5.669, 3.094, 1.504], [10.061, 5.605, 8.219], [3.342, 3.833, 3.596], [1.224, 3.389, 8.01]], "Si": [[6.325, 10.601, 9.751], [6.099, 4.719, 9.045], [8.998, 5.96, 9.423], [4.017, 0.774, 9.25], [5.092, 6.974, 7.647], [2.158, 4.843, 3.217], [0.895, 9.45, 6.18], [1.715, 7.866, 10.831], [0.394, 6.646, 4.7], [3.021, 5.317, 0.464], [7.844, 0.394, 3.407], [7.756, 7.771, 6.329], [5.803, 4.264, 0.452], [2.454, 2.68, 7.312], [3.775, 9.307, 9.04], [8.035, 10.394, 7.242], [9.914, 10.009, 2.663], [6.351, 9.695, 4.829], [9.96, 7.251, 2.271], [3.221, 9.807, 4.591], [10.234, 8.252, 10.574], [8.724, 4.938, 0.834], [4.886, 4.314, 6.349], [0.927, 2.317, 2.384], [9.678, 5.313, 6.607], [1.564, 0.678, 4.979], [2.295, 0.687, 0.322], [1.634, 9.574, 2.005], [10.066, 2.317, 0.321], [8.245, 0.061, 0.622]]}}, "run_times": ["melt and quench on the learned potential PET-MAD-S 1.6 (with VASP's single points, to correct its pressure), 5 runs (100 atoms): 4,384 to 6,954 s each on 4 vCPUs (AMD EPYC, Intel Xeon).", "r²SCAN+rVV10 relaxation in VASP, 6 runs (100 atoms): 268 to 1,398 s each on 16 vCPUs (AMD EPYC, Intel Xeon).", "r²SCAN response to a field in VASP, 4 runs (100 atoms): 1,085 to 1,683 s each on 16 vCPUs (AMD EPYC, Intel Xeon).", "r²SCAN+rVV10 force constants in VASP, 4 runs (100 atoms): 487 to 1,025 s each on 16 vCPUs (AMD EPYC, Intel Xeon).", "r²SCAN+rVV10 elastic constants in VASP, 6 runs (100 atoms): 761 to 1,522 s each on 16 vCPUs (AMD EPYC, Intel Xeon).", "HSE06 levels in VASP, 4 runs (100 atoms): 164 to 402 s each on 16 vCPUs (AMD EPYC).", "r²SCAN optical spectrum in VASP, 4 runs (100 atoms): 438 to 817 s each on 16 vCPUs (AMD EPYC, Intel Xeon).", "r²SCAN response to a field in VASP (again, by damped steps, as the Born charges had missed their sum rule) (100 atoms): 2,065 s on 16 vCPUs (AMD EPYC).", "melt and quench on the learned potential PET-MAD-S 1.6 (100 atoms): 3,205 s on 4 vCPUs (Intel Xeon)."]}